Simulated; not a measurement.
{"title": "H₂O breaking the Si–O back bond of (*O)₃Si(NH₂), on α-cristobalite SiO₂(101) with 4.9 NH₂ per nm²", "sort": "cleavage of a back bond", "process": "chemical etching, by neutral molecules or atoms in a vacuum, with no ions, light or solvent", "equation": "(*O)₃Si(NH₂) + H₂O(g) → (*O)₂Si(NH₂)(OH) + *OH", "notation": "A star marks an atom that is bound to the rest of the solid, a dot a dangling bond, and (g) one molecule or atom in the gas.", "surface": "α-cristobalite SiO₂(101) with 4.9 NH₂ per nm².", "molecules": ["H₂O, water"], "series": [{"series": "A molecule breaks one of a surface atom's bonds (the proton's relay: none; the surface: α-cristobalite SiO₂(101) with 4.9 NH₂ per nm²; the site: 1; the bond: to *O (a back bond); the atom's end groups: (NH₂); the atom's bonds to the solid: 3)", "what_changes": "the etchant", "here": "H₂O"}, {"series": "A molecule breaks one of a surface atom's bonds (the etchant: H₂O; the proton's relay: none; the surface: α-cristobalite SiO₂(101) with 4.9 NH₂ per nm²; the site: 1; the bond: to *O (a back bond); the atom's bonds to the solid: 3)", "what_changes": "the atom's end groups", "here": "(NH₂)"}, {"series": "A molecule breaks one of a surface atom's bonds (the etchant: H₂O; the proton's relay: none; the atom's end groups: (NH₂); the atom's bonds to the solid: 3; the kind of bond: one to the solid)", "what_changes": "the surface and its site, and where an atom has unlike bonds the one that breaks", "here": "α-cristobalite SiO₂(101) with 4.9 NH₂ per nm²; site 1; (*O)₃Si(NH₂); bond to *O (a back bond)"}], "method": {"slab": "The slab was cut from the bulk crystal, with two sheets of tetrahedra. Its lowest layers are held at the bulk's places, and their cut bonds are capped with H. Its top was annealed with the learned potential PET-MAD-S 1.6, and r²SCAN+rVV10 then chose among several forms. For this record DFT relaxed all but the 40 held atoms of the slab's 120 (Si₃₂N₈H₂₄O₅₆), in a periodic cell of 12.86 by 12.86 Å at 99° (1.63 nm²) that is 22.5 Å high. The cell's sides and the held atoms' places were set beforehand, with our DFT code, another plane-wave PAW code.", "dft": "Plane-wave PAW DFT in VASP 6.6.1, with a cutoff of 500 eV, the Γ point alone, Gaussian smearing of 0.01 eV and a dipole correction. Each gas is one molecule in a box, at the same cutoff. The PAW datasets are VASP's H_GW, N_GW_new, O_GW_new and Si, whose projectors are applied in real space on slabs. Structures were converged on r²SCAN+rVV10's own forces, to 0.03 eV/Å unless a doubt says otherwise, by our optimiser, in which a learned potential only chooses the next point. A few later relaxations took BFGS steps instead. Each energy is then a single point from a fresh start, with its total moment held at a whole number. Where a closed shell on a slab had orbitals that polarise easily, or a narrow gap, a start with opposed moments was tried too, and a triplet if that won, if the gap was narrow or, in r²SCAN+rVV10, if one atom had filled and empty levels close together. A molecule with a small gap was tried at other total moments. Other methods began from r²SCAN+rVV10's moments, and on a slab kept an open shell's total. The lowest state is given, and that search can miss a lower one. The values in HSE06-D3(BJ), rev-vdW-DF2 and RPBE are such single points on r²SCAN+rVV10's structures, and not those methods' own minima or saddles. RPBE has no dispersion term, so can put a state that dispersion binds, as it does a large adsorbed molecule, far too high. Short launches in RPBE start each run, seed its spins, and print the charges of r²SCAN+rVV10's orbitals, which they then hold still. Their energies and forces, of which VASP can warn, aren't used. HSE06's exact exchange is on VASP's coarser grid (PRECFOCK = Fast), which by an estimate puts about 1% of such cases off by 0.02 to 0.05 eV, or over 10% of a small value.", "search": "Paths were searched with the potential PET-MAD (PET-MAD-S 1.6, learned from r²SCAN without spin), with D3(BJ) added. From 3 choices of reacting atoms it relaxed 179 poses with the bonds half made, tried to climb from 26 of them to saddles, and drove the bonds from 16 other starts, and found 41 paths, repeats included. 9 of the lowest paths were then tried in DFT. The record gives one that runs downhill from the gas if there is one, and otherwise the lowest, preferring those without side reactions. Each saddle has a negative curvature in DFT, and was followed down on both sides. A lower path, or another reaction altogether, may exist. Any barrier between the gas and the path's start wasn't searched for in DFT. Beside those counts, a second search from 34 new starts, with another learned potential, offered DFT two further paths. The path that is given came from it. The lowest product was also sought by a second search, from new starts.", "clusters": "A value “on a cluster” is the slab's in HSE06-D3(BJ), plus the named method's less HSE06-D3(BJ)'s on H9NO4Si2, which is cut from each structure around the reacting atoms, with H on its 5 cut bonds. A gas is its own cluster. Those runs are PySCF's, all-electron and scalar-relativistic (X2C), with density fitting and no counterpoise correction. The functionals are in x2c-TZVPPall with added diffuse functions, and the VV10 and rVV10 terms are evaluated on densities that were converged without them. CCSD(T) is on restricted Hartree–Fock orbitals in x2c-TZVPPall, with a frozen core, and without the empty natural orbitals that MP2 and HSE06 hardly fill. MP2 adds those orbitals and the step to x2c-QZVPPall with diffuse functions, without extrapolating. Whatever the cluster leaves out, such as most of a molecule's binding by dispersion, stays the hybrid's. As a test of the cut, the change from r²SCAN+rVV10 to HSE06-D3(BJ) in the barrier differs by 0.00 eV between cluster and slab, or 0% of that value. In six steps of deposition, ωB97M-V's values on a cluster lay a mean 0.07 eV (6%) from its values on the whole slab in our DFT code, mostly binding more, and 0.19 eV (25%) for one adsorption.", "zero_point_terms": "They are harmonic, from the vibrations of 11 atoms at and around the reacting bonds, with all the others held. DFT's are from central differences of 0.03 Å, which soften the turning of an X–H, so that a free H₂'s or HF's reads up to about 200i cm⁻¹. "}, "known_errors": ["Where 17 saddles from the same search were set against experiments, mostly for small molecules on silicon and metals, r²SCAN+rVV10's energy from the gas was off by 0.38 eV on average (70% of their mean size), and too low in 16. Against seven measured activation energies of eliminations from silanes, halodisilanes and germanes in the gas, r²SCAN+rVV10 with zero-point terms was off by 0.18 eV on average (8%), and missed our mark on the changes between like reactions (0.28 eV off, or about 100% of their mean size). On those molecules ωB97M-V (7%) and CCSD(T) (5%) met our marks. The highest step of one atom's removal didn't predict the measured activation energies of eight whole etches of Si and SiO₂, and missed our mark. Three of those, all by halogens or their atoms, had a stage for which no path to a stable product was found, and the other five were off by 0.8 eV on average (about 80%). These checks, and any counts of repeated searches, are from calculations in our DFT code, another code. The quickest 26 of 28 steps that were searched afresh in both codes had the same sort of outcome, though in one a search found only a part of the path. Their r²SCAN+rVV10 barriers and other energies differed by a mean 0.018 eV (under 2%), and by at most 0.05 eV but for two reaction energies (0.13 and 0.28 eV), whose searches probably found different products. The other 2 weren't compared.", "In a random 44 steps with a whole barrier, a harder search from another seed moved that by a mean 0.04 eV (3%), and lowered no highest saddle by over 0.05 eV, but in two it found only a barrier 0.3 or 0.5 eV (5 or 48%) higher. Of eight with a partial or stray path, it lowered one by 1.05 eV (75% of those barriers' mean). Of 11 with no barrier, it gave a saddle in one. ", "Energies are electronic ones, extrapolated to no smearing, with no zero-point, thermal or entropy terms and no spin–orbit coupling. They hold for this slab and coverage, and the slab's size wasn't varied for this case."], "doubts": ["Some of these results are doubtful; see the notes after them."], "reacting_bonds": {"mechanism_searched": "The reacting Si atom gains OH, and the O atom from which it parts gains H.", "site_and_mechanism": "directly", "bonds_to_form": ["Si81–O121", "O57–H122"], "bonds_to_break": ["O121–H122", "Si81–O57"]}, "outcome": "One saddle was found on the path.", "values": [{"quantity": "barrier", "definition": "The energy of the saddle less that of the adsorbed complex. The path itself starts 0.13 eV above the latter, and no barrier between those two was calculated.", "eV": {"r²SCAN+rVV10": 1.67, "CCSD(T) on a cluster": 1.88, "HSE06-D3(BJ)": 1.75, "rev-vdW-DF2": 1.57, "RPBE": 1.75, "ωB97M-V on a cluster": 1.79}, "agreement": "The slab's 3 methods with dispersion span 0.18 eV, or 11% of r²SCAN+rVV10's value.", "zero_point_term_to_add_eV": {"r²SCAN+rVV10": -0.09}}, {"quantity": "saddle's energy from the gas", "definition": "The energy of the saddle less that of the reactants apart. It's negative where the saddle lies below the gas's level.", "eV": {"r²SCAN+rVV10": 1.12, "CCSD(T) on a cluster": 1.42, "HSE06-D3(BJ)": 1.27, "rev-vdW-DF2": 1.09, "RPBE": 1.65, "ωB97M-V on a cluster": 1.31}, "agreement": "The slab's 3 methods with dispersion agree on the sign, and span 0.18 eV, or 16% of r²SCAN+rVV10's value. RPBE, without dispersion, has the same sign as r²SCAN+rVV10.", "zero_point_term_to_add_eV": {"r²SCAN+rVV10": 0.0}}, {"quantity": "reverse barrier", "definition": "The energy of the saddle less that of the path's end.", "eV": {"r²SCAN+rVV10": 1.27, "CCSD(T) on a cluster": 1.38, "HSE06-D3(BJ)": 1.29, "rev-vdW-DF2": 1.17, "RPBE": 1.24, "ωB97M-V on a cluster": 1.33}, "agreement": "The slab's 3 methods with dispersion span 0.12 eV, or 9% of r²SCAN+rVV10's value.", "zero_point_term_to_add_eV": {"r²SCAN+rVV10": -0.11}}, {"quantity": "adsorption energy", "definition": "The energy of the adsorbed complex less that of the reactants apart. It's negative where the gas binds, before it reacts. Only places near the reacting sites were searched.", "eV": {"r²SCAN+rVV10": -0.55, "CCSD(T) on a cluster": -0.46, "HSE06-D3(BJ)": -0.48, "rev-vdW-DF2": -0.48, "RPBE": -0.11, "ωB97M-V on a cluster": -0.48}, "agreement": "The slab's 3 methods with dispersion agree on the sign, and span 0.07 eV, or 13% of r²SCAN+rVV10's value. RPBE, without dispersion, has the same sign as r²SCAN+rVV10.", "zero_point_term_to_add_eV": {"r²SCAN+rVV10": 0.08}}, {"quantity": "reaction energy", "definition": "The energy of the path's end less that of the reactants apart. It's negative where the step releases energy. The product is the minimum in which this path ends, and may not be the lowest.", "eV": {"r²SCAN+rVV10": -0.16, "CCSD(T) on a cluster": 0.04, "HSE06-D3(BJ)": -0.02, "rev-vdW-DF2": -0.08, "RPBE": 0.4, "ωB97M-V on a cluster": -0.02}, "agreement": "The slab's 3 methods with dispersion agree on the sign, and span 0.14 eV, or 88% of r²SCAN+rVV10's value. RPBE, without dispersion, has the opposite sign to r²SCAN+rVV10. CCSD(T) on a cluster has the opposite sign to r²SCAN+rVV10.", "zero_point_term_to_add_eV": {"r²SCAN+rVV10": 0.1}}, {"quantity": "reaction energy to the lowest product found", "definition": "The same equation's energy, to the lowest product found, which was built from another form of it by exchanging the places of unlike groups on one or two atoms, and relaxed by DFT. No path to that product was calculated. This case's series take this value. Its route or site: directly. In it O57 is bonded to H122 and Si53; Si81 is bonded to O78, O85, O121 and N109; O121 is bonded to H123 and Si81; H122 is bonded to O57.", "eV": {"r²SCAN+rVV10": -0.21, "HSE06-D3(BJ)": -0.09, "rev-vdW-DF2": -0.12, "RPBE": 0.35}, "agreement": "The slab's 3 methods with dispersion agree on the sign, and span 0.12 eV, or 57% of r²SCAN+rVV10's value. RPBE, without dispersion, has the opposite sign to r²SCAN+rVV10."}], "rate_constants": {"about": "log₁₀ of rates in s⁻¹ over one saddle at one site, by harmonic transition-state theory. Each takes its method's energies, and r²SCAN+rVV10's quantum vibrations of the atoms that the zero-point terms cover, with those under 50 cm⁻¹ raised to that. The spread is that of the methods with dispersion. It isn't the whole error, since tunnelling, other paths, anharmonic motion and the other atoms' entropy are left out. None is given where a barrier is too low for the theory, or from a molecule that the method binds by under 3kT. They haven't been checked against measurements, and aren't rates of growth or etching.", "tables": [{"of": "From the gas over the saddle. It's for a free site and an ideal gas at 1 Torr, and holds while adsorbed molecules mostly desorb again. None is given where they would mostly fill the site.", "rates": [{"celsius": 25, "log10_per_second": {"r²SCAN+rVV10": -16.5, "CCSD(T) on a cluster": -21.7, "HSE06-D3(BJ)": -19.1, "rev-vdW-DF2": -16.1, "RPBE": -25.5, "ωB97M-V on a cluster": -19.7}, "spread_in_decades": 5.6}, {"celsius": 250, "log10_per_second": {"r²SCAN+rVV10": -8.7, "CCSD(T) on a cluster": -11.6, "HSE06-D3(BJ)": -10.1, "rev-vdW-DF2": -8.4, "RPBE": -13.8, "ωB97M-V on a cluster": -10.5}, "spread_in_decades": 3.2}, {"celsius": 600, "log10_per_second": {"r²SCAN+rVV10": -4.4, "CCSD(T) on a cluster": -6.2, "HSE06-D3(BJ)": -5.3, "rev-vdW-DF2": -4.3, "RPBE": -7.5, "ωB97M-V on a cluster": -5.5}, "spread_in_decades": 1.9}]}, {"of": "From the adsorbed complex over the saddle. The molecule can desorb instead, so this doesn't rank gases by how readily they react.", "rates": [{"celsius": 25, "log10_per_second": {"r²SCAN+rVV10": -14.9, "CCSD(T) on a cluster": -18.5, "HSE06-D3(BJ)": -16.2, "rev-vdW-DF2": -13.2, "RPBE": null, "ωB97M-V on a cluster": -16.9}, "spread_in_decades": 5.3}, {"celsius": 250, "log10_per_second": {"r²SCAN+rVV10": -3.6, "CCSD(T) on a cluster": -5.7, "HSE06-D3(BJ)": -4.4, "rev-vdW-DF2": -2.6, "RPBE": null, "ωB97M-V on a cluster": -4.7}, "spread_in_decades": 3.1}, {"celsius": 600, "log10_per_second": {"r²SCAN+rVV10": 2.4, "CCSD(T) on a cluster": 1.1, "HSE06-D3(BJ)": 1.9, "rev-vdW-DF2": 2.9, "RPBE": null, "ωB97M-V on a cluster": 1.7}, "spread_in_decades": 1.8}]}, {"of": "Backwards from the path's end over the saddle.", "rates": [{"celsius": 25, "log10_per_second": {"r²SCAN+rVV10": -7.1, "CCSD(T) on a cluster": -9.0, "HSE06-D3(BJ)": -7.4, "rev-vdW-DF2": -5.5, "RPBE": -6.7, "ωB97M-V on a cluster": -8.1}, "spread_in_decades": 3.5}, {"celsius": 250, "log10_per_second": {"r²SCAN+rVV10": 1.4, "CCSD(T) on a cluster": 0.3, "HSE06-D3(BJ)": 1.2, "rev-vdW-DF2": 2.3, "RPBE": 1.6, "ωB97M-V on a cluster": 0.8}, "spread_in_decades": 2.0}, {"celsius": 600, "log10_per_second": {"r²SCAN+rVV10": 5.9, "CCSD(T) on a cluster": 5.3, "HSE06-D3(BJ)": 5.8, "rev-vdW-DF2": 6.5, "RPBE": 6.1, "ωB97M-V on a cluster": 5.6}, "spread_in_decades": 1.2}]}]}, "states": {"about": "All of these are r²SCAN+rVV10's, unless a key names another method. An atom's number is its place in the cell, and a bonded neighbour is any atom within about 1.3 times the sum of the covalent radii, which at a saddle can be a mere contact. Energies count from the surface before the step, with any arriving gas far away. An imaginary wavenumber is from DFT's curvature along a direction that the optimiser's model gave, so its size is roughly a lower limit. Stiff vibrations are the harmonic ones above 1300 cm⁻¹, of the atoms around the reacting bonds alone. A slab's gap and edges are those of the whole thin slab at its k-points, surface states and underside included, so they aren't the material's own. Where a molecule has no bound empty level, its LUMO is a state of its box. The dipole is the whole cell's, and is positive where its positive end is on top. Bader's charges are from VASP's smooth valence density, in basins that critic2 found, and in tests lay up to 0.23 e from those of our DFT code (about 6% of Si's, and 10% of H's). ", "in_order": [{"state": "the surface before the step", "is": "a minimum", "lengths_Å": {"Si81–O57": 1.63}, "stiff_vibrations_per_cm": [1560, 3467, 3613], "bonded_neighbours_Å": {"O57": "Si53 1.61, Si81 1.63", "Si81": "O78 1.62, O85 1.62, O57 1.63, N109 1.71"}, "bader_charges_e": {"O57": -1.63, "Si81": 3.21}, "gap_eV": {"r²SCAN+rVV10": 5.44, "HSE06-D3(BJ)": 6.06}, "band_edges_from_the_vacuum_eV": {"r²SCAN+rVV10": {"highest_filled": -5.93, "lowest_empty": -0.49}, "HSE06-D3(BJ)": {"highest_filled": -6.7, "lowest_empty": -0.63}}, "dipole_e_Å": 1.29, "angles_deg": {"Si81–O57–Si53": 138}}, {"state": "the arriving gas", "is": "a molecule of H₂O", "lengths_Å": {"O121–H122": 0.96}, "stiff_vibrations_per_cm": [1629, 3778, 3882], "bonded_neighbours_Å": {"O121": "H122 0.96, H123 0.96", "H122": "O121 0.96"}, "bader_charges_e": {"O121": -1.25, "H122": 0.62}, "homo_lumo_gap_eV": {"r²SCAN+rVV10": 7.19, "HSE06-D3(BJ)": 7.95}}, {"state": "the adsorbed complex", "is": "a minimum off the path, the lowest that was found with the gas whole, which may lie at another site", "energy_eV": -0.55, "lengths_Å": {"O121–H122": 0.97, "H122–O85": 2.12, "H123–O86": 2.2}, "stiff_vibrations_per_cm": [1570, 1646, 3442, 3594, 3684, 3751], "bonded_neighbours_Å": {"O85": "Si81 1.63, Si61 1.63", "O86": "Si62 1.63, Si82 1.63", "O121": "H122 0.97, H123 0.97", "H122": "O121 0.97", "H123": "O121 0.97"}, "bader_charges_e": {"O85": -1.63, "O86": -1.63, "O121": -1.27, "H122": 0.63, "H123": 0.62, "sum over the atoms from the gas": -0.02}, "gap_eV": {"r²SCAN+rVV10": 5.41, "HSE06-D3(BJ)": 6.1}, "dipole_e_Å": 0.99}, {"state": "the path's start", "is": "a minimum", "energy_eV": -0.42, "lengths_Å": {"Si81–O121": 4.27, "O57–H122": 4.73, "O121–H122": 0.96, "Si81–O57": 1.63}}, {"state": "the saddle", "is": "a saddle", "energy_eV": 1.12, "lengths_Å": {"Si81–O121": 1.81, "O57–H122": 1.19, "O121–H122": 1.22, "Si81–O57": 2.0}, "angles_deg": {"H122–O121–Si81": 80, "O57–Si81–O121": 71, "O121–H122–O57": 134, "Si81–O57–H122": 73}, "imaginary_wavenumber_per_cm": 823, "stiff_vibrations_per_cm": [1355, 1575, 1860, 2931, 3576, 3678], "bonded_neighbours_Å": {"O57": "H122 1.19, Si53 1.63, Si81 2.00", "Si81": "O78 1.64, O85 1.65, O121 1.81, O57 2.00, N109 1.72", "O121": "H123 1.01, H122 1.22, Si81 1.81", "H122": "O57 1.19, O121 1.22"}, "bader_charges_e": {"O57": -1.54, "Si81": 3.22, "O121": -1.45, "H122": 0.64, "sum over the atoms from the gas": -0.13}, "gap_eV": {"r²SCAN+rVV10": 4.9, "HSE06-D3(BJ)": 5.51}, "dipole_e_Å": 1.25}, {"state": "the path's end", "is": "a minimum", "energy_eV": -0.16, "lengths_Å": {"Si81–O121": 1.65, "O57–H122": 0.98, "O121–H122": 1.77, "Si81–O57": 3.1}, "stiff_vibrations_per_cm": [1562, 3287, 3485, 3517, 3620], "bonded_neighbours_Å": {"O57": "H122 0.98, Si53 1.61", "Si81": "O78 1.61, O85 1.62, O121 1.65, N109 1.71", "O121": "H123 0.99, Si81 1.65", "H122": "O57 0.98"}, "bader_charges_e": {"O57": -1.5, "Si81": 3.21, "O121": -1.51, "H122": 0.68, "sum over the atoms from the gas": -0.15}, "gap_eV": {"r²SCAN+rVV10": 5.36, "HSE06-D3(BJ)": 6.01}, "dipole_e_Å": 1.29}]}, "structures": {"about": "Positions in Å of the reacting groups and the atoms that hold them, with the vacuum along +z. The minima and saddles are r²SCAN+rVV10's. The slab is periodic in its plane, so two bonded atoms may be printed a cell apart.", "the path's start": "Si53 6.34 9.95 11.32; O57 5.33 11.15 11.69; O78 3.80 13.09 12.44; Si81 5.15 12.29 12.85; O85 6.43 13.28 12.86; N109 5.04 11.70 14.42; O121 2.99 9.62 15.39; H122 2.84 8.78 14.94; H123 2.37 10.23 14.94", "the saddle": "Si53 6.38 9.92 11.34; O57 5.30 11.04 11.84; O78 3.84 13.21 12.42; Si81 5.03 12.44 13.25; O85 6.46 13.12 12.81; N109 5.11 12.95 14.88; O121 4.15 10.93 13.73; H122 4.50 10.61 12.61; H123 3.17 11.06 13.92", "the path's end": "Si53 6.33 9.86 11.28; O57 5.15 10.91 11.58; O78 3.70 13.56 12.35; Si81 4.79 13.32 13.51; O85 6.30 13.39 12.92; N109 4.45 14.47 14.72; O121 4.58 11.80 14.10; H122 4.95 11.07 12.53; H123 3.62 11.58 14.19"}, "notes_on_the_results": {"doubts": ["Its top sheet keeps the crystal's tilts. In r²SCAN+rVV10 another pattern of tilts is lower, by 9 meV for each NH₂."]}, "run_times": ["search for the lowest product with the learned potential PET-MAD and D3(BJ) (123 atoms): 575 s on 16 vCPUs (AMD EPYC).", "search for the step's paths with the learned potential PET-MAD and D3(BJ) (123 atoms): 4,849 s on 16 vCPUs (AMD EPYC).", "starts for a second search with the learned potential PET-MAD and D3(BJ) (123 atoms): 392 s on 8 vCPUs (AMD EPYC).", "searches for saddles and their ends with a learned potential, and not DFT (123 atoms): 76 s on one shared H100.", "single points on a second search's paths with the learned potential PET-MAD and D3(BJ) (123 atoms): 123 s on 4 vCPUs (Intel Xeon).", "first guesses at the step's saddles with the learned potential PET-MAD and D3(BJ) (123 atoms): 355 s on 16 vCPUs (AMD EPYC).", "relaxations with a learned potential, and not DFT (123 atoms): 22 s on one shared H100.", "checks of the proposed structures with the learned potential PET-MAD and D3(BJ) (123 atoms): 26 s on 8 vCPUs (AMD EPYC).", "single points of a molecule or a capped cluster in HSE06-D3(BJ), ωB97M-V, r²SCAN+rVV10, in a triple-zeta basis, in PySCF, 5 runs (3 to 16 atoms): 12 to 125 s each on 8 vCPUs (AMD EPYC, Intel Xeon).", "CCSD(T) of a molecule or a capped cluster in a triple-zeta basis, with MP2 in a quadruple-zeta one, in PySCF, 2 runs (3 to 13 atoms): 6 to 137 s each on 8 vCPUs (AMD EPYC).", "CCSD(T) of a molecule or a capped cluster in a triple-zeta basis, with MP2 in a quadruple-zeta one, in PySCF, 3 runs (16 atoms): 231 to 234 s each on 16 vCPUs (AMD EPYC)."]}